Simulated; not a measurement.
{"formula": "SrAg2TiS4", "space_group": "I222", "property": "band gap under pressure", "method": {"name": "r²SCAN, from cells of slightly less and more volume with the shape and atoms relaxed, at 0 K", "program": "dft", "known_error": "In our tests of r²SCAN on nine mostly stiff crystals without moments, the gap's dE/d ln V was on average 1.0 eV from the measured one and its dE/dP 7 meV per GPa, though a soft crystal's error per GPa can be many times that."}, "notes": ["The remaining notes are on the crystal's structure and ground state.", "r²SCAN puts Cu's and Ag's filled d levels too high, so such a compound's gap is typically 0.6 to 1.1 eV too narrow, and can close."], "values": {"gap_slope_with_pressure_meV_per_GPa": -54.6, "gap_slope_with_log_volume_eV": 2.49, "least_direct_gap_slope_with_log_volume_eV": 2.49, "hydrostatic_bulk_modulus_GPa": 45.6}, "structure": {"cell": {"a": 6.631, "b": 7.078, "c": 7.799}, "sites": [["Ag", "4i", 0, 0, 0.3118], ["Sr", "2b", 0.5, 0, 0], ["Ti", "2d", 0, 0.5, 0], ["S", "8k", 0.1899, 0.3065, 0.1687]], "relaxed_in": "r²SCAN", "starting_structure": "a calculated one from the Alexandria database"}, "ground_state": {"method": "r²SCAN", "program": "dft", "energy_above_hull_meV_per_atom": 17, "band_gap_eV": 0.37, "magnetic_order": "none"}, "notes_on_the_results": {"notes": ["With 1% less and more volume (steps of 0.01 in ln V), and the shape and atoms relaxed, the pressure changes by +0.47 and −0.44 GPa, which is a bulk modulus of 45.6 GPa. Each 1% of volume changes a by 0.12%, b by 0.47% and c by 0.41%.", "The r²SCAN gap changes by −24 meV when squeezed and by +25 meV when stretched, so dE/d ln V is 2.49 eV and dE/dP is −54.6 meV per GPa.", "The gap stays direct, so the least direct gap has nearly the same slope."]}, "run_times": {"this_property": ["r²SCAN relaxation in a fixed cell, 6 runs (8 atoms, 6×6×6 k-mesh): from 9 s (1 step) to 21 s (5 steps) on 16 vCPUs (AMD EPYC), summing to 88 s.", "r²SCAN single point with band energies, 3 runs (8 atoms, 5×5×5 k-mesh, bands at 43 k-points): 15 to 17 s each on 4 vCPUs (AMD EPYC), summing to 47 s.", "Together these used 27 vCPU-minutes."]}}